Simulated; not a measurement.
{"series": "Gases in amorphous Al₃O₃N", "what_changes": "the gas", "about": "These values are gathered from the members' own records, and the series may have further members that aren't given here. A pair of members is compared in the methods that have both. The methods disagree on it if two put it in opposite orders, each by more than any stated margin, and it's otherwise too close to tell if one is within that margin. Signs are counted likewise. A percentage is null where the mean size is within the margin. Agreement between methods doesn't show that they're right.", "quantities": [{"quantity": "the energy of solution at the lowest site, above the free gas, in eV", "methods_and_checks": ["Plane-wave PAW DFT in VASP 6.6.1, at Γ, as medians over up to five periodic amorphous cells of about 100 to 150 atoms, each with one whole, neutral molecule or atom of the gas. The cells were quenched by a learned potential, or built by bond switching with an assumed chemistry, and then relaxed by DFT. A learned potential proposed the sites and paths, with N₂ standing in for O₂ and NO, and r²SCAN+rVV10 converged those that decide. The other methods are single points at its structures, and r²SCAN alone lacks long-range dispersion. There is no zero-point or thermal term. Only the whole gas is followed. One that reacts with a film may be held more tightly, or pass through in another form, which these values leave out. r²SCAN+rVV10's medians, with zero-point energy, were compared with measurements by marks that were set beforehand. For He, Ne, H₂, O₂, Ar and N₂ in plain, melt-quenched amorphous SiO₂ they're 0.07 eV from silica glass's heats of solution on average, and five bind too strongly. That passes the mark of 0.1 eV, but is 64% of their mean size, so it shows little more than that they're small. SiO₂ of ordinary density that was built by bond switching does the same. No other member was checked."], "members": [{"member": "He", "note": "In 5 of 5 cells, r²SCAN+rVV10 gives 0.34, 0.47, 0.33, 0.34 and 0.10.", "r²SCAN+rVV10": 0.34, "rev-vdW-DF2": 0.4, "PBE0-D3(BJ)": 0.32, "r²SCAN": 0.39}, {"member": "Ne", "note": "In 5 of 5 cells, r²SCAN+rVV10 gives 0.55, 0.82, 0.61, 0.60 and 0.10.", "r²SCAN+rVV10": 0.6, "rev-vdW-DF2": 0.8, "PBE0-D3(BJ)": 0.77, "r²SCAN": 0.75}, {"member": "Ar", "note": "In 5 of 5 cells, r²SCAN+rVV10 gives 1.94, 1.54, 2.26, 2.23 and 0.97.", "r²SCAN+rVV10": 1.94, "rev-vdW-DF2": 2.07, "PBE0-D3(BJ)": 1.93, "r²SCAN": 2.25}, {"member": "Kr", "note": "In 5 of 5 cells, r²SCAN+rVV10 gives 2.80, 2.22, 3.29, 2.00 and 1.59.", "r²SCAN+rVV10": 2.22, "rev-vdW-DF2": 2.27, "PBE0-D3(BJ)": 2.03, "r²SCAN": 2.6}, {"member": "H₂", "note": "In 5 of 5 cells, r²SCAN+rVV10 gives 0.35, 0.59, 0.41, 0.33 and 0.03. Doubts: the gas sometimes reacted with the film in the learned potential.", "r²SCAN+rVV10": 0.35, "rev-vdW-DF2": 0.44, "PBE0-D3(BJ)": 0.26, "r²SCAN": 0.47}, {"member": "H₂O", "note": "In 5 of 5 cells, r²SCAN+rVV10 gives -0.19, 0.29, -0.47, -0.22 and -0.71. Doubts: the gas often reacted with the film in the learned potential.", "r²SCAN+rVV10": -0.22, "rev-vdW-DF2": -0.04, "PBE0-D3(BJ)": -0.2, "r²SCAN": 0.04}, {"member": "N₂", "note": "In 5 of 5 cells, r²SCAN+rVV10 gives 1.76, 1.62, 2.07, 2.26 and 1.05. Doubts: the gas sometimes reacted with the film in the learned potential.", "r²SCAN+rVV10": 1.76, "rev-vdW-DF2": 1.85, "PBE0-D3(BJ)": 1.8, "r²SCAN": 2.11}, {"member": "O₂", "note": "In 5 of 5 cells, r²SCAN+rVV10 gives 1.09, 1.76, 1.29, 0.98 and 0.70. Doubts: the gas is partly an ion; another electronic state may be lower; spin has passed to the film.", "r²SCAN+rVV10": 1.09, "rev-vdW-DF2": 1.22, "PBE0-D3(BJ)": 1.48, "r²SCAN": 1.42}], "agreement": {"margin": 0.05, "all methods but r²SCAN": {"on_each_member's_sign": {"agree": 7, "disagree": 0, "too_close_to_tell": 1}, "on_each_pair's_order": {"agree": 27, "disagree": 0, "too_close_to_tell": 1}}, "all methods": {"on_each_member's_sign": {"agree": 7, "disagree": 0, "too_close_to_tell": 1}, "on_each_pair's_order": {"agree": 27, "disagree": 1}}, "rev-vdW-DF2 against r²SCAN+rVV10": {"on_each_member's_sign": {"agree": 7, "disagree": 0, "too_close_to_tell": 1}, "on_each_pair's_order": {"agree": 27, "disagree": 0, "too_close_to_tell": 1}, "mean_difference": 0.116, "mean_absolute_difference_as_percent_of_the_mean_size": 10.9, "mean_absolute_difference_in_changes_between_members_as_percent_of_their_mean_size": 6.1}, "PBE0-D3(BJ) against r²SCAN+rVV10": {"on_each_member's_sign": {"agree": 8, "disagree": 0}, "on_each_pair's_order": {"agree": 27, "disagree": 0, "too_close_to_tell": 1}, "mean_difference": 0.0387, "mean_absolute_difference_as_percent_of_the_mean_size": 10.9, "mean_absolute_difference_in_changes_between_members_as_percent_of_their_mean_size": 18.7}, "r²SCAN against r²SCAN+rVV10": {"on_each_member's_sign": {"agree": 7, "disagree": 0, "too_close_to_tell": 1}, "on_each_pair's_order": {"agree": 27, "disagree": 0, "too_close_to_tell": 1}, "mean_difference": 0.244, "mean_absolute_difference_as_percent_of_the_mean_size": 22.9, "mean_absolute_difference_in_changes_between_members_as_percent_of_their_mean_size": 13.6}}}, {"quantity": "the barrier to permeation, which is the highest energy on the lowest endless path minus the free gas's, in eV", "methods_and_checks": ["Plane-wave PAW DFT in VASP 6.6.1, at Γ, as medians over up to five periodic amorphous cells of about 100 to 150 atoms, each with one whole, neutral molecule or atom of the gas. The cells were quenched by a learned potential, or built by bond switching with an assumed chemistry, and then relaxed by DFT. A learned potential proposed the sites and paths, with N₂ standing in for O₂ and NO, and r²SCAN+rVV10 converged those that decide. The other methods are single points at its structures, and r²SCAN alone lacks long-range dispersion. There is no zero-point or thermal term. Only the whole gas is followed. One that reacts with a film may be held more tightly, or pass through in another form, which these values leave out. r²SCAN+rVV10's medians, with zero-point energy, were compared with measurements by marks that were set beforehand. Plain, melt-quenched amorphous SiO₂ passes, against silica glass. For He, Ne, H₂, O₂, Ar and N₂ the barriers to diffusion are off by 0.11 eV (14%) on average, and the permeabilities, at 200 to 1,000 °C, by a factor of 5. With Kr too, the permeabilities' activation energies are off by 0.16 eV (19%). Ar's barriers are too high, and O₂'s and N₂'s too low. SiO₂ of ordinary density that was built by bond switching is too open: its permeabilities are about 30 times too high, and their activation energies just miss their mark of 25%. A looser set of four barriers to diffusion, whose real films may differ from these cells, is off by 44%, and misses its mark of 35%. He's in amorphous ZrSiO₄ is within 1%, and water's is too low by under 10% in SiO₂ and by about a quarter in porous SiCOH, but H₂'s in hydrogenated carbon is six times too high. Against membranes that probably have pores or defects, with no mark, the activation energies of He and H₂ in SiC:H are six to eight times too high, and in the most methylated SiCOH, He's is about 20% too high and CO₂'s a third of the measured one. So a deposited film may pass a gas far more easily than these cells do. No other member was checked."], "members": [{"member": "He", "note": "In 5 of 5 cells, r²SCAN+rVV10 gives 2.20, 1.45, 1.88, 1.93 and 1.73.", "r²SCAN+rVV10": 1.88, "rev-vdW-DF2": 1.92, "PBE0-D3(BJ)": 1.83, "r²SCAN": 1.93}, {"member": "Ne", "note": "In 5 of 5 cells, r²SCAN+rVV10 gives 3.47, 2.15, 3.03, 2.94 and 2.96. Doubts: a relaxation failed; a cell's highest top wasn't reached.", "r²SCAN+rVV10": 2.96, "rev-vdW-DF2": 3.31, "PBE0-D3(BJ)": 3.09, "r²SCAN": 3.1}, {"member": "Ar", "note": "In 5 of 5 cells, r²SCAN+rVV10 gives 5.37, 4.99, 5.93, 5.60 and 5.53. Doubts: a cell's value may be too low; a lower path may have been missed.", "r²SCAN+rVV10": 5.53, "rev-vdW-DF2": 5.48, "PBE0-D3(BJ)": 5.45, "r²SCAN": 5.88}, {"member": "Kr", "note": "In 5 of 5 cells, r²SCAN+rVV10 gives 7.81, 6.05, 6.92, 6.50 and 6.71. Doubts: a lower path may have been missed; a relaxation failed; a cell's value may be too low.", "r²SCAN+rVV10": 6.71, "rev-vdW-DF2": 6.82, "PBE0-D3(BJ)": 6.31, "r²SCAN": 7.03}, {"member": "H₂", "note": "In 5 of 5 cells, r²SCAN+rVV10 gives 2.41, 1.70, 2.21, 2.42 and 1.93. Doubts: the gas sometimes reacted with the film in DFT.", "r²SCAN+rVV10": 2.21, "rev-vdW-DF2": 2.2, "PBE0-D3(BJ)": 2.04, "r²SCAN": 2.32}, {"member": "N₂", "note": "In 5 of 5 cells, r²SCAN+rVV10 gives 4.91, 4.16, 5.41, 5.31 and 4.84. Doubts: the gas sometimes reacted with the film in DFT; the gas is partly an ion; a cell's value may be too low; a lower path may have been missed.", "r²SCAN+rVV10": 4.91, "rev-vdW-DF2": 4.94, "PBE0-D3(BJ)": 5.03, "r²SCAN": 5.25}, {"member": "O₂", "note": "In 4 of 5 cells, r²SCAN+rVV10 gives 4.18, 3.52, 4.80 and 5.18. Doubts: the gas often reacted with the film in DFT; the cells with no path may be the higher ones; in DFT the gas reacts on its path; the gas is partly an ion; spin has passed to the film; another electronic state may be lower; a cell's value is only a lower bound; a lower path may have been missed.", "r²SCAN+rVV10": 4.49, "rev-vdW-DF2": 4.41, "PBE0-D3(BJ)": 4.94, "r²SCAN": 4.81}], "agreement": {"margin": 0.05, "all methods but r²SCAN": {"on_each_member's_sign": {"agree": 7, "disagree": 0}, "on_each_pair's_order": {"agree": 21, "disagree": 0}}, "all methods": {"on_each_member's_sign": {"agree": 7, "disagree": 0}, "on_each_pair's_order": {"agree": 21, "disagree": 0}}, "rev-vdW-DF2 against r²SCAN+rVV10": {"on_each_member's_sign": {"agree": 7, "disagree": 0}, "on_each_pair's_order": {"agree": 21, "disagree": 0}, "mean_difference": 0.0557, "mean_absolute_difference_as_percent_of_the_mean_size": 2.3, "mean_absolute_difference_in_changes_between_members_as_percent_of_their_mean_size": 7.2}, "PBE0-D3(BJ) against r²SCAN+rVV10": {"on_each_member's_sign": {"agree": 7, "disagree": 0}, "on_each_pair's_order": {"agree": 21, "disagree": 0}, "mean_difference": 0.0, "mean_absolute_difference_as_percent_of_the_mean_size": 4.9, "mean_absolute_difference_in_changes_between_members_as_percent_of_their_mean_size": 14.5}, "r²SCAN against r²SCAN+rVV10": {"on_each_member's_sign": {"agree": 7, "disagree": 0}, "on_each_pair's_order": {"agree": 21, "disagree": 0}, "mean_difference": 0.233, "mean_absolute_difference_as_percent_of_the_mean_size": 5.7, "mean_absolute_difference_in_changes_between_members_as_percent_of_their_mean_size": 6.7}}}, {"quantity": "the barrier to diffusion, which is the highest energy on the lowest endless path minus the lowest site's, in eV", "methods_and_checks": ["Plane-wave PAW DFT in VASP 6.6.1, at Γ, as medians over up to five periodic amorphous cells of about 100 to 150 atoms, each with one whole, neutral molecule or atom of the gas. The cells were quenched by a learned potential, or built by bond switching with an assumed chemistry, and then relaxed by DFT. A learned potential proposed the sites and paths, with N₂ standing in for O₂ and NO, and r²SCAN+rVV10 converged those that decide. The other methods are single points at its structures, and r²SCAN alone lacks long-range dispersion. There is no zero-point or thermal term. Only the whole gas is followed. One that reacts with a film may be held more tightly, or pass through in another form, which these values leave out. r²SCAN+rVV10's medians, with zero-point energy, were compared with measurements by marks that were set beforehand. Plain, melt-quenched amorphous SiO₂ passes, against silica glass. For He, Ne, H₂, O₂, Ar and N₂ the barriers to diffusion are off by 0.11 eV (14%) on average, and the permeabilities, at 200 to 1,000 °C, by a factor of 5. With Kr too, the permeabilities' activation energies are off by 0.16 eV (19%). Ar's barriers are too high, and O₂'s and N₂'s too low. SiO₂ of ordinary density that was built by bond switching is too open: its permeabilities are about 30 times too high, and their activation energies just miss their mark of 25%. A looser set of four barriers to diffusion, whose real films may differ from these cells, is off by 44%, and misses its mark of 35%. He's in amorphous ZrSiO₄ is within 1%, and water's is too low by under 10% in SiO₂ and by about a quarter in porous SiCOH, but H₂'s in hydrogenated carbon is six times too high. Against membranes that probably have pores or defects, with no mark, the activation energies of He and H₂ in SiC:H are six to eight times too high, and in the most methylated SiCOH, He's is about 20% too high and CO₂'s a third of the measured one. So a deposited film may pass a gas far more easily than these cells do. No other member was checked."], "members": [{"member": "He", "note": "In 5 of 5 cells, r²SCAN+rVV10 gives 1.86, 0.99, 1.55, 1.59 and 1.64.", "r²SCAN+rVV10": 1.59, "rev-vdW-DF2": 1.58, "PBE0-D3(BJ)": 1.54, "r²SCAN": 1.58}, {"member": "Ne", "note": "In 5 of 5 cells, r²SCAN+rVV10 gives 2.92, 1.33, 2.42, 2.34 and 2.86. Doubts: a relaxation failed; a cell's highest top wasn't reached.", "r²SCAN+rVV10": 2.42, "rev-vdW-DF2": 2.52, "PBE0-D3(BJ)": 2.36, "r²SCAN": 2.4}, {"member": "Ar", "note": "In 5 of 5 cells, r²SCAN+rVV10 gives 3.43, 3.45, 3.67, 3.37 and 4.56. Doubts: a cell's value may be too low; a lower path may have been missed.", "r²SCAN+rVV10": 3.45, "rev-vdW-DF2": 3.41, "PBE0-D3(BJ)": 3.39, "r²SCAN": 3.45}, {"member": "Kr", "note": "In 5 of 5 cells, r²SCAN+rVV10 gives 5.01, 3.83, 3.63, 4.50 and 5.12. Doubts: a lower path may have been missed; a relaxation failed; a cell's value may be too low.", "r²SCAN+rVV10": 4.5, "rev-vdW-DF2": 4.35, "PBE0-D3(BJ)": 4.39, "r²SCAN": 4.48}, {"member": "H₂", "note": "In 5 of 5 cells, r²SCAN+rVV10 gives 2.06, 1.12, 1.80, 2.09 and 1.90. Doubts: the gas sometimes reacted with the film in DFT.", "r²SCAN+rVV10": 1.9, "rev-vdW-DF2": 1.83, "PBE0-D3(BJ)": 1.83, "r²SCAN": 1.88}, {"member": "N₂", "note": "In 5 of 5 cells, r²SCAN+rVV10 gives 3.15, 2.53, 3.35, 3.06 and 3.78. Doubts: the gas sometimes reacted with the film in DFT; the gas is partly an ion; a cell's value may be too low; a lower path may have been missed.", "r²SCAN+rVV10": 3.15, "rev-vdW-DF2": 3.09, "PBE0-D3(BJ)": 3.11, "r²SCAN": 3.14}, {"member": "O₂", "note": "In 4 of 5 cells, r²SCAN+rVV10 gives 3.08, 1.75, 3.51 and 4.20. Doubts: the gas often reacted with the film in DFT; the cells with no path may be the higher ones; in DFT the gas reacts on its path; the gas is partly an ion; spin has passed to the film; another electronic state may be lower; a cell's value is only a lower bound; a lower path may have been missed.", "r²SCAN+rVV10": 3.3, "rev-vdW-DF2": 3.17, "PBE0-D3(BJ)": 3.37, "r²SCAN": 3.28}], "agreement": {"margin": 0.05, "all methods but r²SCAN": {"on_each_member's_sign": {"agree": 7, "disagree": 0}, "on_each_pair's_order": {"agree": 20, "disagree": 0, "too_close_to_tell": 1}}, "all methods": {"on_each_member's_sign": {"agree": 7, "disagree": 0}, "on_each_pair's_order": {"agree": 20, "disagree": 0, "too_close_to_tell": 1}}, "rev-vdW-DF2 against r²SCAN+rVV10": {"on_each_member's_sign": {"agree": 7, "disagree": 0}, "on_each_pair's_order": {"agree": 21, "disagree": 0}, "mean_difference": -0.0514, "mean_absolute_difference_as_percent_of_the_mean_size": 2.8, "mean_absolute_difference_in_changes_between_members_as_percent_of_their_mean_size": 8.0}, "PBE0-D3(BJ) against r²SCAN+rVV10": {"on_each_member's_sign": {"agree": 7, "disagree": 0}, "on_each_pair's_order": {"agree": 20, "disagree": 0, "too_close_to_tell": 1}, "mean_difference": -0.0457, "mean_absolute_difference_as_percent_of_the_mean_size": 2.3, "mean_absolute_difference_in_changes_between_members_as_percent_of_their_mean_size": 4.8}, "r²SCAN against r²SCAN+rVV10": {"on_each_member's_sign": {"agree": 7, "disagree": 0}, "on_each_pair's_order": {"agree": 21, "disagree": 0}, "mean_difference": -0.0143, "mean_absolute_difference_as_percent_of_the_mean_size": 0.5, "mean_absolute_difference_in_changes_between_members_as_percent_of_their_mean_size": 0.7}}}]}